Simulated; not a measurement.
{"formula": "CsScV2O7", "space_group": "C2", "property": "effective masses", "method": {"name": "r²SCAN without spin–orbit coupling or phonons, as the bare bands' conductivity masses, averaged over each edge's carriers at 300 K", "program": "The DFT code and BoltzTraP2 26.3.1"}, "notes": ["A carrier's mass is the harmonic mean over directions.", "The distance to the next band is the least at one k-point, among the states within 0.1 eV of the edge.", "The remaining notes are on the crystal's structure and ground state.", "In a chromate or an alkali metal's vanadate, the gap in r²SCAN can be too wide, as four were by 15 to 23% in our tests."], "caution": "Some of these results are doubtful; see the notes after them.", "structure": {"cell": {"a": 7.86, "b": 8.98, "c": 5.851, "beta": 93.62}, "sites": [["Cs", "2a", 0, 0, 0], ["Sc", "2b", 0, 0.6321, 0.5], ["V", "4c", 0.1962, 0.2912, 0.5586], ["O", "2b", 0, 0.1915, 0.5], ["O", "4c", 0.1551, 0.4663, 0.6496], ["O", "4c", 0.1756, 0.6935, 0.255], ["O", "4c", 0.1801, 0.7887, 0.6642]], "relaxed_in": "r²SCAN", "starting_structure": "a calculated one from the Open Quantum Materials Database"}, "values": {"electron_mass_mₑ": 5.0, "electron_masses_by_direction_mₑ": {"along a": 2.7, "along b": 5.3, "normal to the ab plane": 26}, "electron_density_of_states_mass_mₑ": 5.2, "effective_density_of_conduction_states_at_300_K_per_cm3": 3e+20, "conduction_bottom_at": "Γ", "distance_to_the_next_conduction_band_eV": 0.24, "hole_mass_mₑ": 4.7, "hole_masses_by_direction_mₑ": {"along b": 2.4, "at 2° from [101]": 7.7, "at 18° from [10−1]": 11}, "hole_density_of_states_mass_mₑ": 4.9, "effective_density_of_valence_states_at_300_K_per_cm3": 2.7e+20, "valence_top_at": "Γ", "distance_to_the_next_valence_band_eV": 0.07}, "ground_state": {"method": "r²SCAN", "program": "dft", "energy_above_hull_meV_per_atom": 57, "magnetic_order": "none"}, "notes_on_the_results": {"notes": ["The remaining notes are on the crystal's structure and ground state.", "The crystal lies 57 meV per atom above another structure of this formula, one from our own calculations in space group R3m."], "on_the_method": {"known_error": "We have no test on bands as narrow as its electrons' and holes', whose masses depend strongly on the functional, and whose real carriers often hop as small polarons."}}, "run_times": {"this_property": ["r²SCAN single point with band energies, 4 runs (11 atoms, 48 k-points): from 11 s (bands at 89 k-points) to 28 s (bands at 320 k-points) on 16 vCPUs (Intel Xeon), summing to 81 s.", "BoltzTraP2, band interpolation and Boltzmann transport (11 atoms, 7 bands, 345 irreducible k-points): 4 s on 4 vCPUs (AMD EPYC).", "Together these used 22 vCPU-minutes."]}}